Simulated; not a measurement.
{"formula": "La4Ti3O12", "space_group": "P-1", "property": "phonon spectrum", "method": {"name": "harmonic phonons by finite displacements in r²SCAN", "program": "Our DFT code for the forces and phonopy 4.13 for the interpolation, with our own scripts for the force constants and sums", "known_error": "In our tests of r²SCAN, 11 of 136 crystals with a measured structure had an imaginary mode, and in 7 crystals whose lowest mode was at 20i to 73i cm⁻¹, VASP's lay within 9 cm⁻¹ of it."}, "notes": ["The force constants are from frozen waves at 8 distinct wavevectors, on a superlattice that is at least 11 Å across.", "The LO–TO splitting is from Born charges and ε∞ found by perturbation theory in our DFT code with r²SCAN.", "The optical frequencies at Γ are without the shift of the longitudinal modes.", "The zone's boundary is listed only where a wave doubles the cell.", "The dispersion's lines are in the reciprocal axes of the conventional cell, and run from Γ up to the wave that doubles the primitive cell. A point with * is interpolated, which is least sure for the lowest branches, and can make a real mode imaginary. At ζ = 0 the longitudinal modes have their shift for that direction.", "A negative frequency is an imaginary one.", "Wavevectors q are in the reciprocal axes of the conventional cell.", "The remaining notes are on the crystal's structure and ground state.", "The gap in r²SCAN is typically 20 to 30% too narrow, by our tests."], "caution": "Some of these results are doubtful; see the notes after them.", "structure": {"cell": {"a": 5.537, "b": 5.646, "c": 7.913, "alpha": 91.42, "beta": 90.72, "gamma": 90.51}, "sites": [["La", "2i", 0.0113, 0.5392, 0.2678], ["La", "2i", 0.4891, 0.069, 0.2729], ["Ti", "1a", 0, 0, 0], ["Ti", "1b", 0, 0, 0.5], ["Ti", "1e", 0.5, 0.5, 0], ["O", "2i", 0.0777, 0.0104, 0.7569], ["O", "2i", 0.176, 0.2864, 0.4653], ["O", "2i", 0.2194, 0.2765, 0.0457], ["O", "2i", 0.2731, 0.7849, 0.0469], ["O", "2i", 0.2837, 0.8242, 0.4575], ["O", "2i", 0.412, 0.5158, 0.7732]], "relaxed_in": "r²SCAN", "starting_structure": "a calculated one from the Materials Project"}, "values": {"has_imaginary_modes": true, "most_imaginary_frequency_cm-1": -188, "most_imaginary_at": "Γ", "highest_frequency_cm-1": 735, "optical_frequencies_at_gamma_cm-1": [-188, -105, -64, 76, 86, 94, 100, 105, 134, 140, 153, 156, 165, 169, 171, 177, 194, 195, 211, 219, 234, 245, 266, 281, 289, 291, 308, 314, 321, 336, 350, 350, 370, 377, 387, 421, 427, 431, 438, 452, 454, 454, 471, 482, 483, 493, 496, 532, 548, 561, 646, 646, 700, 727], "highest_longitudinal_frequency_at_gamma_cm-1": 734, "frequencies_at_zone_boundary_cm-1": {"q = (0, 0, 1/2)": [-186, -100, 59, 60, 70, 74, 97, 102, 117, 118, 126, 128, 129, 139, 156, 166, 172, 183, 199, 202, 221, 222, 231, 233, 256, 262, 267, 278, 306, 315, 323, 333, 343, 356, 368, 376, 388, 417, 423, 431, 432, 448, 455, 469, 473, 476, 487, 490, 495, 509, 538, 542, 583, 661, 694, 725, 727], "q = (1/2, 1/2, 0)": [-183, -112, -55, 47, 52, 70, 88, 96, 102, 106, 108, 112, 120, 122, 161, 169, 189, 192, 204, 211, 220, 237, 248, 258, 260, 272, 273, 279, 294, 305, 315, 323, 337, 342, 363, 373, 377, 400, 407, 430, 432, 448, 469, 470, 474, 476, 491, 500, 510, 532, 570, 572, 604, 634, 672, 708, 711], "q = (1/2, 1/2, 1/2)": [-181, -107, 44, 54, 70, 83, 84, 86, 94, 106, 115, 115, 131, 136, 184, 191, 195, 207, 210, 224, 233, 244, 246, 248, 255, 268, 274, 282, 286, 293, 302, 334, 349, 350, 365, 379, 386, 399, 408, 410, 433, 436, 458, 461, 476, 481, 491, 497, 525, 529, 557, 583, 607, 624, 684, 707, 711], "q = (1/2, 0, 0)": [-58, 52, 64, 70, 82, 82, 92, 94, 114, 117, 126, 129, 150, 173, 182, 190, 192, 194, 212, 212, 221, 224, 228, 240, 249, 260, 263, 276, 289, 303, 320, 322, 336, 344, 351, 378, 388, 397, 402, 404, 419, 444, 455, 476, 480, 490, 497, 500, 506, 521, 535, 543, 621, 659, 682, 712, 722], "q = (0, 1/2, 0)": [-49, 57, 59, 70, 74, 90, 92, 105, 110, 118, 123, 134, 141, 175, 181, 182, 194, 198, 202, 216, 218, 238, 239, 245, 251, 269, 270, 283, 284, 291, 319, 331, 336, 355, 363, 382, 382, 402, 404, 414, 429, 454, 462, 469, 474, 484, 486, 498, 502, 514, 532, 559, 618, 660, 678, 710, 712], "q = (1/2, 0, 1/2)": [23, 62, 66, 68, 90, 90, 94, 103, 109, 117, 123, 145, 161, 174, 182, 188, 203, 207, 214, 215, 225, 230, 232, 247, 256, 259, 269, 284, 286, 287, 312, 323, 328, 344, 368, 369, 380, 384, 399, 420, 423, 443, 461, 470, 480, 485, 500, 501, 511, 521, 538, 559, 573, 678, 696, 705, 720], "q = (0, 1/2, 1/2)": [49, 56, 62, 71, 78, 84, 94, 101, 113, 117, 134, 153, 158, 168, 192, 193, 199, 201, 207, 214, 219, 219, 243, 245, 254, 269, 285, 289, 291, 305, 312, 322, 322, 351, 361, 382, 383, 397, 403, 424, 429, 459, 466, 475, 476, 483, 488, 498, 502, 517, 541, 544, 566, 687, 694, 703, 714]}, "dispersion_cm-1": {"(ζ, 0, 0)": {"ζ = 0": [-150, -65, 0, 0, 0, 73, 86, 94, 96, 105, 113, 134, 140, 153, 158, 168, 169, 177, 193, 194, 211, 219, 234, 245, 266, 277, 289, 289, 303, 314, 320, 332, 347, 350, 363, 373, 377, 407, 421, 427, 438, 449, 453, 454, 471, 482, 483, 487, 493, 523, 533, 548, 616, 646, 700, 708, 727], "ζ = 1/4*": [-72, -53, 46, 51, 72, 81, 84, 92, 101, 105, 128, 130, 132, 149, 168, 173, 181, 188, 197, 206, 212, 221, 236, 241, 252, 269, 276, 288, 303, 306, 317, 337, 341, 354, 362, 367, 383, 390, 415, 419, 428, 439, 455, 470, 480, 483, 490, 494, 503, 522, 526, 552, 618, 652, 694, 705, 727], "ζ = 1/2": [-58, 52, 64, 70, 82, 82, 92, 94, 114, 117, 126, 129, 150, 173, 182, 190, 192, 194, 212, 212, 221, 224, 228, 240, 249, 260, 263, 276, 289, 303, 320, 322, 336, 344, 351, 378, 388, 397, 402, 404, 419, 444, 455, 476, 480, 490, 497, 500, 506, 521, 535, 543, 621, 659, 682, 712, 722]}, "(0, ζ, 0)": {"ζ = 0": [-168, -64, 0, 0, 0, 76, 86, 94, 98, 101, 117, 134, 140, 153, 165, 169, 171, 177, 194, 194, 206, 219, 234, 240, 266, 280, 289, 291, 305, 314, 321, 327, 337, 350, 364, 377, 386, 418, 421, 427, 438, 447, 454, 454, 471, 473, 482, 491, 493, 498, 548, 559, 646, 646, 673, 700, 727], "ζ = 1/4*": [-90, -56, 45, 53, 59, 79, 88, 94, 103, 108, 118, 135, 138, 143, 165, 176, 182, 192, 196, 199, 217, 221, 236, 256, 261, 273, 278, 286, 294, 309, 323, 334, 342, 356, 360, 378, 381, 398, 414, 423, 438, 450, 459, 462, 474, 478, 485, 491, 496, 506, 539, 561, 633, 653, 675, 702, 723], "ζ = 1/2": [-49, 57, 59, 70, 74, 90, 92, 105, 110, 118, 123, 134, 141, 175, 181, 182, 194, 198, 202, 216, 218, 238, 239, 245, 251, 269, 270, 283, 284, 291, 319, 331, 336, 355, 363, 382, 382, 402, 404, 414, 429, 454, 462, 469, 474, 484, 486, 498, 502, 514, 532, 559, 618, 660, 678, 710, 712]}, "(0, 0, ζ)": {"ζ = 0": [-188, -105, 0, 0, 0, 75, 86, 94, 100, 105, 134, 140, 148, 153, 157, 168, 169, 177, 194, 194, 209, 213, 219, 245, 266, 270, 288, 289, 301, 314, 319, 335, 345, 350, 369, 377, 386, 421, 427, 430, 438, 449, 452, 454, 470, 482, 482, 488, 493, 511, 540, 548, 591, 646, 700, 723, 727], "ζ = 1/4*": [-187, -102, 36, 37, 65, 79, 82, 91, 106, 111, 129, 133, 146, 155, 158, 168, 173, 182, 185, 201, 210, 216, 222, 248, 257, 266, 273, 291, 305, 313, 321, 336, 341, 355, 371, 374, 387, 420, 423, 431, 434, 449, 455, 460, 471, 479, 484, 488, 495, 510, 539, 545, 587, 653, 697, 724, 727], "ζ = 1/2": [-186, -100, 59, 60, 70, 74, 97, 102, 117, 118, 126, 128, 129, 139, 156, 166, 172, 183, 199, 202, 221, 222, 231, 233, 256, 262, 267, 278, 306, 315, 323, 333, 343, 356, 368, 376, 388, 417, 423, 431, 432, 448, 455, 469, 473, 476, 487, 490, 495, 509, 538, 542, 583, 661, 694, 725, 727]}}, "density_of_states": {"bin_width_cm-1": 40, "percent_of_modes": [1, 6, 9, 6, 7, 9, 7, 6, 6, 6, 6, 7, 8, 4, 2, 1, 2, 4, 1], "percent_imaginary": 2.6}, "mean_frequency_cm-1": null, "zero_point_energy_meV_per_atom": null, "vibrational_entropy_J_per_K_mol_atoms": null, "isochoric_heat_capacity_J_per_K_mol_atoms": null}, "ground_state": {"method": "r²SCAN", "program": "our DFT code", "energy_above_hull_meV_per_atom": 84, "magnetic_order": "none"}, "notes_on_the_results": {"notes": ["There are imaginary modes at 6 of the 8 wavevectors that were calculated. The lowest calculated mode is 188i cm⁻¹ at Γ. It has 64% of its kinetic energy on Ti and 36% on O. Ti moves furthest. So the crystal would distort at 0 K, unless zero-point motion prevents it. Heat can make such a structure stable, which harmonic phonons can't show.", "The sums over the modes don't count as values, since they need every mode to be real. With every imaginary mode, which is 2.6% of all, taken as a real one of the same size, the sums over the zone give a mean frequency of 317 cm⁻¹, a zero-point energy of 58.9 meV per atom, and at 298 K an entropy of 22.5 and a heat capacity of 20.0 J/(K·mol of atoms).", "The remaining notes are on the crystal's structure and ground state.", "Another structure of this formula, a measured one (COD 1526720) in space group R-3, lies 75 meV per atom below the crystal."]}, "run_times": {"this_property": ["Our DFT code, r²SCAN single point, 280 runs: from 18 s (19 atoms, 128 k-points) to 1.7 min (38 atoms, 64 k-points) on 16 vCPUs, summing to 3.4 h.", "Our DFT code, r²SCAN DFPT permittivity and Born charges with their ground state (19 atoms, 64 k-points, further k-points of its own for the field's response): 53 s on 16 vCPUs (Intel Xeon).", "phonopy, phonon spectrum and thermal properties from given force constants (19 atoms): 9 s on 4 vCPUs (AMD EPYC).", "phonopy, phonon density of states from given force constants (19 atoms): 4 s on 4 vCPUs (AMD EPYC).", "phonopy, phonon dispersion from given force constants (19 atoms): 2 s on 4 vCPUs (AMD EPYC).", "Together these used 54 vCPU-hours."]}}